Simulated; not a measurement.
{"formula": "Au(H5O2)(NO3)4·H2O", "space_group": "C2/c", "property": "refractive index and optical absorption", "method": {"name": "r²SCAN+rVV10 by independent particles, moved to HSE06's gap, without excitons, local fields, phonons or spin–orbit coupling", "program": "dft", "known_error": "In our tests on three crystals of molecules or rare-gas atoms the refractive index was 6 to 9% too high, partly because their relaxed cells are denser than the measured ones."}, "notes": ["Local fields, which are strong in a molecule or a molecular ion, would lower the index most along its bonds, and can halve the birefringence. If p, d or f levels of Au form a band edge, spin–orbit coupling mixes them, which can brighten a weak or forbidden transition, though not one that parity forbids.", "If this gap lies between the filled and the empty d levels of Au, excitations within that shell can absorb light far below it.", "The onsets rest on HSE06's gap, which is too narrow in such crystals, and leave out excitons, which lower a real edge and so take back much of that error, or reverse it. In our two tests, that gap lay 0.3 and 0.4 eV above the measured edge of absorption.", "The remaining notes are on the crystal's structure and ground state.", "In a crystal of molecules, the gap in r²SCAN+rVV10 was typically 35 to 45% narrower than by G₀W₀ in our tests."], "values": {"refractive_index_at_long_wavelengths": 1.76, "electronic_permittivity": 3.11, "refractive_index_at_589_nm": 1.81, "refractive_index_at_589_nm_by_polarisation": {"along b": 1.71, "at 13° from c": 1.83, "at 40° from a": 1.9}, "birefringence_at_long_wavelengths": 0.154, "birefringence_at_589_nm": 0.183, "abbe_number": 19, "onset_of_direct_absorption_at_1_per_μm_eV": 3.93, "onset_above_band_gap_eV": 0.04, "onset_of_direct_absorption_at_10_per_μm_eV": 4.14, "direct_absorption_at_589_nm_per_μm": 0, "efficiency_of_an_ideal_solar_cell_0.5_μm_thick_by_direct_absorption_percent": 0.0}, "structure": {"cell": {"a": 11.919, "b": 8.364, "c": 12.102, "beta": 117.28}, "sites": [["Au", "4c", 0.25, 0.25, 0], ["N", "8f", 0.0465, 0.4697, 0.8975], ["N", "8f", 0.2192, 0.1986, 0.7561], ["H", "4a", 0, 0, 0], ["H", "8f", 0.0468, 0.087, 0.3873], ["H", "8f", 0.071, 0.2436, 0.2639], ["H", "8f", 0.1395, 0.114, 0.5335], ["O", "4e", 0, 0.1746, 0.25], ["O", "8f", 0.0638, 0.4935, 0.1668], ["O", "8f", 0.0678, 0.3119, 0.9033], ["O", "8f", 0.0807, 0.0387, 0.4719], ["O", "8f", 0.1341, 0.4395, 0.4535], ["O", "8f", 0.1472, 0.0991, 0.7589], ["O", "8f", 0.2165, 0.2076, 0.1455], ["O", "8f", 0.2424, 0.2253, 0.6687]], "relaxed_in": "r²SCAN+rVV10", "starting_structure": "a calculated one from the Materials Project"}, "ground_state": {"method": "r²SCAN+rVV10", "program": "dft", "energy_above_hull_meV_per_atom": 0, "magnetic_order": "none"}, "notes_on_the_results": {"notes": ["Every transition is moved up by 1.31 eV, which makes the least direct gap 3.93 eV, as in HSE06. The band gap in HSE06 is 3.89 eV, and without phonons nothing is absorbed between the two.", "The transition across r²SCAN+rVV10's least direct gap, at Γ, is forbidden or nearly so: its Kane energy 2|p|²/m is under 0.01 eV. The first transition at that point whose mean Kane energy is 1 eV or more lies 2.90 eV higher.", "The polarisations' onsets lie close together: their spread, from where one reaches 1 per μm to where all do, is 0.02 eV.", "Up to 11 eV, the mean ε₂, smoothed by 0.1 eV, has peaks of 4.7 at 4.3 eV, 1.2 at 5.6 eV, 8.3 at 6.9 eV and 1.6 at 10.4 eV."]}, "run_times": {"this_property": ["HSE06 single point with band energies (54 atoms, 24 k-points, bands at 4 k-points): 55 s on 32 vCPUs (Intel Xeon).", "r²SCAN+rVV10 single point with independent-particle optics (54 atoms, 45 k-points, 266 bands, k·p interpolation between the k-points): 26 s on 16 vCPUs (AMD EPYC).", "r²SCAN+rVV10 single point with independent-particle optics (54 atoms, 45 k-points, 1 k-point for the optics, 76 empty bands): 22 s on 16 vCPUs (AMD EPYC).", "Together these used 42 vCPU-minutes."]}}